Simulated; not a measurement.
{"formula": "Cu2ZnSnS4", "space_group": "I-4", "property": "core-level shift in X-ray photoemission", "of": {"line": "Sn 3d", "reference": "white tin, in space group 141"}, "method": {"name": "r²SCAN without spin–orbit coupling, with a core electron taken out of one atom in a supercell of 64 atoms, and the valence electrons relaxed (ΔSCF). Our own script subtracts the reference crystal's result", "program": "VASP 6.6.1, with our DFT code and pydefect 0.10.1 for a charged supercell's images", "known_error": "In our tests on 31 lines of mostly covalent crystals with a gap and no oxygen or halogen, it missed the measured shifts by 0.3 eV on average, usually too high, and by about 0.9 in diamond, AlN and ZnS, while in ionic oxides most shifts were about 1 eV too high."}, "notes": ["The hole leaves the supercell charged. The screening part includes a correction of +0.21 eV for its periodic images, with the electrons' permittivity of 9.2 to 9.3 that our DFT code gives in r²SCAN.", "Counted from the valence band's top, as the known error's measurements of such crystals are too, a shift tells as much of that top as of the atom's charge. Counted from the Fermi level, as most spectra are, the line would lie higher by up to that top's real distance from the conduction band. The top is r²SCAN's, whose error differs between kinds of state, so a small shift between two crystals with unlike tops may be the functional's.", "A positive shift is a higher binding energy than the reference's. The initial-state part is from the level's depth in the ground state, and the screening part is positive where the hole is screened less well than in the reference. Satellites, vibrations and surfaces are left out.", "The level's depth is from the crystal's own cell, and the screening part from two runs of the supercell with the same settings, with the hole and without. There the hole's atom is a species of its own, and the others may have softer PAW files.", "The reference was calculated at its measured structure.", "The remaining notes are on the crystal's structure and ground state.", "r²SCAN puts Cu's and Ag's filled d levels too high, so such a compound's gap is typically 0.6 to 1.1 eV too narrow, and can close."], "values": {"binding_energy_from_the_valence_band_top_eV": 486.39, "binding_energy_shift_eV": 1.49, "initial_state_part_eV": 0.81, "screening_part_eV": 0.68, "counted_from": "the valence band's top", "reference_counted_from": "the Fermi level"}, "structure": {"cell": {"a": 5.414, "c": 10.823}, "sites": [["Cu", "2a", 0, 0, 0], ["Cu", "2c", 0, 0.5, 0.25], ["Zn", "2b", 0, 0, 0.5], ["Sn", "2d", 0, 0.5, 0.75], ["S", "8g", 0.2422, 0.2642, 0.3791]], "relaxed_in": "r²SCAN", "starting_structure": "a measured one from the Crystallography Open Database"}, "ground_state": {"method": "r²SCAN", "program": "our DFT code", "energy_above_hull_meV_per_atom": 2, "magnetic_order": "none"}, "run_times": {"this_property": ["Our DFT code, r²SCAN DFPT permittivity and Born charges with their ground state (8 atoms, 200 k-points, further k-points of its own for the field's response): 37 s on 16 vCPUs (AMD EPYC).", "pydefect, image-charge correction: 2 s on 4 vCPUs (AMD EPYC).", "Its runs, timed or not, include those on its reference."]}}